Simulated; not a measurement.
{"formula": "HfTiFeIr", "space_group": "F-43m", "property": "magnetic ground state among collinear orders", "method": {"name": "r²SCAN", "program": "dft", "known_error": "On metals of V to Ni other than oxides and halides in our tests, it told rightly whether a magnet has a net moment or is an antiferromagnet in 82 of 96, made strong magnets' net moments 14% too large on average, and gave moments to 13 of 22 that have no magnetic order. Its competing phases and elements may have used any of our builds. Put on one zero, their energies agreed within 0.13 meV per atom in nine of ten, but about one magnetic run in fifty ended in another state."}, "notes": ["The moments are spins alone, and a site's is that within a sphere whose radius is about 0.4 of its atom's shortest bond.", "The values with spin–orbit coupling rest on a further run, with no atom moved and the spins started along c. All the others leave it out.", "The polarisation is averaged over about 0.1 eV.", "Moments that are too large can reverse the polarisation's sign, as they do in iron.", "r²SCAN puts the magnetic metals Cr, Fe and Co too low in energy beside many of their compounds, so one that has been made can seem unstable, most of all where that element is among its competing phases.", "In our tests r²SCAN made most magnetic metals' net moments too large, a few by over half. A weak moment can be several times too large, and even a large one may not be real."], "caution": "Some of these results are doubtful; see the notes after them.", "values": {"magnetic_order": "ferrimagnetic", "kind_of_order_is_decided_in_this_method": true, "net_moment_μB_per_formula_unit": 0.99, "magnetisation_T": 0.19, "site_moments_μB": {"Hf": -0.18, "Ti": -0.5, "Fe": 1.96, "Ir": 0.17}, "spin_polarisation_at_fermi_level_percent": 56, "with_spin_orbit": {"sizes_of_spin_moments_μB": {"Hf": 0.18, "Ti": 0.5, "Fe": 1.96, "Ir": 0.17}, "net_spin_moment_μB_per_formula_unit": 0.98}, "without_it_on_the_same_k_points": {"sizes_of_spin_moments_μB": {"Hf": 0.18, "Ti": 0.51, "Fe": 1.96, "Ir": 0.17}, "net_spin_moment_μB_per_formula_unit": 0.98}, "list_of_orders": [{"order": "parallel spins on Fe with Ti opposed", "energy_meV_per_magnetic_atom": 0}, {"order": "spins opposed in 2/3 of the Fe–Fe pairs at 4.45 Å and none at 6.29 Å", "energy_meV_per_magnetic_atom": 29}, {"order": "spins opposed in 1/3 of the Fe–Fe pairs at 4.45 Å and 1/3 at 6.29 Å", "energy_meV_per_magnetic_atom": 78}, {"order": "spins opposed in 2/3 of the Fe–Fe pairs at 4.45 Å and 1/3 at 6.29 Å", "energy_meV_per_magnetic_atom": 91}]}, "structure": {"cell": {"a": 6.288}, "sites": [["Hf", "4a", 0, 0, 0], ["Ti", "4b", 0.5, 0.5, 0.5], ["Fe", "4c", 0.25, 0.25, 0.25], ["Ir", "4d", 0.75, 0.75, 0.75]], "relaxed_in": "r²SCAN", "starting_structure": "a calculated one from the Alexandria database"}, "ground_state": {"method": "r²SCAN", "program": "dft", "energy_above_hull_meV_per_atom": 47}, "notes_on_the_results": {"notes": ["By their coarse meshes of k-points, the list's energies can be several meV off.", "This is the lowest state found from ten collinear starts. The list's distances and energies, per Fe, are from rougher runs with fewer k-points, on the structure relaxed from parallel spins. With the two compared states relaxed and with the full k-points, the best other state whose large spins aren't parallel lies 36 meV per Fe higher. The list leaves out further states, from +179 up."]}}